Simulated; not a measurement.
{"formula": "C12H9ClN2O", "space_group": "P-1", "property": "electric field gradients and quadrupole couplings", "method": {"name": "r²SCAN+rVV10", "program": "dft", "known_error": "In our tests on 74 crystals, 83 quadrupole couplings of various elements lay typically 10% from the measured ones, and within 25% four times in five, though small ones can be far off."}, "notes": ["The gradients are for atoms at rest. Vzz is the tensor's principal value of largest size. A coupling is the size of eQVzz/h, for the isotope's tabulated quadrupole moment Q (Stone, IAEA, INDC(NDS)-0833, 2021). A site's number counts its element's sites in the structure's order.", "Our tests had no ²H, and no ¹⁴N in a molecule. Where water or a CH₃, NH₃ or NH₄ group turns, a measured coupling is an average, and can be far smaller.", "The remaining notes are on the crystal's structure and ground state.", "In a crystal of molecules, the gap in r²SCAN+rVV10 was typically 35 to 45% narrower than by G₀W₀ in our tests."], "caution": "Some of these results are doubtful; see the notes after them.", "values": {"sites": {"C1": {"Vzz_1e21_V_per_m2": 2.52, "asymmetry": 0.36}, "C2": {"Vzz_1e21_V_per_m2": 2.45, "asymmetry": 0.21}, "C3": {"Vzz_1e21_V_per_m2": 3.16, "asymmetry": 0.11}, "C4": {"Vzz_1e21_V_per_m2": 2.9, "asymmetry": 0.62}, "C5": {"Vzz_1e21_V_per_m2": 2.32, "asymmetry": 0.6}, "C6": {"Vzz_1e21_V_per_m2": 3.16, "asymmetry": 0.65}, "C7": {"Vzz_1e21_V_per_m2": -2.95, "asymmetry": 0.1}, "C8": {"Vzz_1e21_V_per_m2": 3.72, "asymmetry": 0.08}, "C9": {"Vzz_1e21_V_per_m2": -3.44, "asymmetry": 0.95}, "C10": {"Vzz_1e21_V_per_m2": 3.48, "asymmetry": 0.11}, "C11": {"Vzz_1e21_V_per_m2": 2.47, "asymmetry": 0.21}, "C12": {"Vzz_1e21_V_per_m2": 2.64, "asymmetry": 0.23}, "H1": {"Vzz_1e21_V_per_m2": 2.88, "asymmetry": 0.07, "isotope": "2H", "quadrupole_coupling_size_MHz": 0.199, "highest_NQR_line_MHz": 0.153}, "H2": {"Vzz_1e21_V_per_m2": 2.88, "asymmetry": 0.05, "isotope": "2H", "quadrupole_coupling_size_MHz": 0.199, "highest_NQR_line_MHz": 0.152}, "H3": {"Vzz_1e21_V_per_m2": 2.89, "asymmetry": 0.05, "isotope": "2H", "quadrupole_coupling_size_MHz": 0.2, "highest_NQR_line_MHz": 0.152}, "H4": {"Vzz_1e21_V_per_m2": 3.33, "asymmetry": 0.17, "isotope": "2H", "quadrupole_coupling_size_MHz": 0.23, "highest_NQR_line_MHz": 0.183}, "H5": {"Vzz_1e21_V_per_m2": 2.81, "asymmetry": 0.07, "isotope": "2H", "quadrupole_coupling_size_MHz": 0.194, "highest_NQR_line_MHz": 0.149}, "H6": {"Vzz_1e21_V_per_m2": 2.9, "asymmetry": 0.07, "isotope": "2H", "quadrupole_coupling_size_MHz": 0.2, "highest_NQR_line_MHz": 0.154}, "H7": {"Vzz_1e21_V_per_m2": 2.9, "asymmetry": 0.04, "isotope": "2H", "quadrupole_coupling_size_MHz": 0.2, "highest_NQR_line_MHz": 0.152}, "H8": {"Vzz_1e21_V_per_m2": 2.85, "asymmetry": 0.04, "isotope": "2H", "quadrupole_coupling_size_MHz": 0.197, "highest_NQR_line_MHz": 0.15}, "H9": {"Vzz_1e21_V_per_m2": 2.75, "asymmetry": 0.1, "isotope": "2H", "quadrupole_coupling_size_MHz": 0.19, "highest_NQR_line_MHz": 0.147}, "O": {"Vzz_1e21_V_per_m2": -15.5, "asymmetry": 0.17, "isotope": "17O", "quadrupole_coupling_size_MHz": 9.57, "highest_NQR_line_MHz": 2.85}, "N1": {"Vzz_1e21_V_per_m2": -9.49, "asymmetry": 0.29, "isotope": "14N", "quadrupole_coupling_size_MHz": 4.69, "highest_NQR_line_MHz": 3.86}, "N2": {"Vzz_1e21_V_per_m2": -6.64, "asymmetry": 0.38, "isotope": "14N", "quadrupole_coupling_size_MHz": 3.28, "highest_NQR_line_MHz": 2.77}, "Cl": {"Vzz_1e21_V_per_m2": 34.3, "asymmetry": 0.09, "Vzz_axis": "towards a neighbouring C", "isotope": "35Cl", "quadrupole_coupling_size_MHz": 67.8, "highest_NQR_line_MHz": 33.9}}}, "structure": {"cell": {"a": 6.093, "b": 7.926, "c": 10.606, "alpha": 89.84, "beta": 87.47, "gamma": 78.25}, "sites": [["C", "2i", -0.0085, 0.0343, 0.2442], ["C", "2i", 0.0603, 0.9313, 0.3471], ["C", "2i", 0.0869, 0.4426, 0.3127], ["C", "2i", 0.1047, 0.4648, 0.7412], ["C", "2i", 0.1028, 0.6356, 0.1018], ["C", "2i", 0.1097, 0.7427, 0.9857], ["C", "2i", 0.1511, 0.0762, 0.1573], ["C", "2i", 0.2943, 0.4475, 0.255], ["C", "2i", 0.2871, 0.8711, 0.3634], ["C", "2i", 0.3039, 0.5479, 0.1485], ["C", "2i", 0.3793, 0.0139, 0.1755], ["C", "2i", 0.4476, 0.9119, 0.2781], ["H", "2i", 0.0631, 0.101, 0.5853], ["H", "2i", 0.0719, 0.3665, 0.3965], ["H", "2i", 0.1846, 0.9159, 0.7682], ["H", "2i", 0.2252, 0.2092, -0.0021], ["H", "2i", 0.2702, 0.4663, 0.6991], ["H", "2i", 0.3759, 0.1373, 0.7093], ["H", "2i", 0.4471, 0.3722, 0.291], ["H", "2i", 0.4617, 0.5579, 0.1013], ["H", "2i", 0.5037, 0.0503, 0.1104], ["O", "2i", 0.2886, 0.7566, 0.9328], ["N", "2i", 0.0987, 0.3714, 0.8455], ["N", "2i", 0.0965, 0.1807, 0.0526], ["Cl", "2i", 0.3754, 0.7407, 0.4915]], "relaxed_in": "r²SCAN+rVV10", "starting_structure": "a measured one from the Crystallography Open Database"}, "ground_state": {"method": "r²SCAN+rVV10", "program": "dft", "energy_above_hull_meV_per_atom": 257, "magnetic_order": "none"}, "notes_on_the_results": {"notes": ["By Löwdin's projections, Cl's p orbital along the axis of Vzz holds 1.29 electrons, and the two across it 1.94 each on average. These counts move charge from anions to cations, so they compare only between sites with like neighbours, and to about 0.03 electron. In our tests such counts followed large changes of a gradient, but not always those of about 10%.", "Where the asymmetry is near 1, Vzz's sign and axis say little.", "The remaining notes are on the crystal's structure and ground state.", "Its volume ends 8% smaller than in the measured structure from which it began. The calculation leaves out thermal and zero-point expansion."]}, "run_times": {"this_property": ["r²SCAN+rVV10 single point with electric field gradients (50 atoms, 80 k-points): 23 s on 16 vCPUs (AMD EPYC).", "r²SCAN+rVV10 single point (50 atoms, 80 k-points): 28 s on 16 vCPUs (AMD EPYC).", "Together these used 14 vCPU-minutes."]}}